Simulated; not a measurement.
{"formula": "V3MoO6", "space_group": "R3", "property": "dielectric response", "method": {"name": "PBEsol+U (U = 4.38 eV on Mo and 2.4 eV on V) perturbation theory, at 0 K, in its magnetic order", "program": "our DFT code", "known_error": "In our tests of PBEsol on magnetic insulators, nearly all with a U, the electronic permittivity was typically 17% above the measured one (17 crystals, whose mean errors ran from 5 to 40%), and the static one typically 15% off, mostly too high, and at worst by about 43% (19, many measured at room temperature), but no tested crystal had a moment on a 4d or 5d metal."}, "notes": ["The indices and the reflectance, at normal incidence, hold well below the gap and above the vibrations, and the polarisability is by Clausius and Mossotti's relation. A single permittivity is a mean over directions, and the single index and the reflectance follow from the mean electronic permittivity. The principal indices are listed lowest first, and the birefringence is their spread.", "Tensors have x along a and y in the plane of a and b, and a Born tensor is that of the atom at its site's listed position, with a row for each direction of the field. An element's sites are numbered in the structure's order.", "The listed frequencies are harmonic, at Γ and transverse, with each degenerate set given once. Stability away from Γ wasn't calculated.", "The static permittivity is for a cell that keeps its shape, so it leaves out any part from a piezoelectric strain.", "The remaining notes are on the crystal's structure and ground state.", "The gap in r²SCAN+U may be too narrow, but a U on Mo or W can also open a gap in a crystal that is really a metal.", "r²SCAN+U can choose the wrong magnetic order, or give one to a crystal that really has none.", "In r²SCAN+U, our DFT code puts Mo₂O₃, of which our lists have no measured sample, 0.2 eV per Mo below a mixture of Mo and MoO₂, while VASP, whose U acts on differently defined d orbitals, puts it 0.1 above. So the energy of a reaction in which trivalent Mo changes its valence is unsure by a few tenths of an eV per Mo, which can bear on the energy above the hull."], "caution": "Some of these results are doubtful; see the notes after them.", "structure": {"cell": {"a": 5.098, "c": 14.123}, "sites": [["V", "3a", 0, 0, 0], ["V", "3a", 0, 0, 0.1992], ["V", "3a", 0, 0, 0.5005], ["Mo", "3a", 0, 0, 0.6973], ["O", "9b", 0.0048, 0.687, 0.5975], ["O", "9b", 0.0143, 0.3066, 0.1011]], "relaxed_in": "r²SCAN+U (U = 1 eV on V and 2.7 eV on Mo)", "starting_structure": "a calculated one from the Materials Project"}, "values": {"static_permittivity": 16.9, "electronic_permittivity": 7.86, "ionic_permittivity": 9.08, "refractive_index": 2.8, "principal_refractive_indices": [2.784, 2.813, 2.813], "birefringence": 0.03, "reflectance_below_the_gap": 0.225, "electronic_polarisability_Å3_per_formula_unit": 17.4, "static_permittivity_tensor": [[17.1, 0, 0], [0, 17.1, 0], [0, 0, 16.6]], "electronic_permittivity_tensor": [[7.91, 0, 0], [0, 7.91, 0], [0, 0, 7.75]], "born_charges_e": [{"site": "V1", "mean": 3.91, "tensor": [[4.02, 0.41, 0], [-0.41, 4.02, 0], [0, 0, 3.68]]}, {"site": "V2", "mean": 3.88, "tensor": [[3.94, -0.13, 0], [0.13, 3.94, 0], [0, 0, 3.76]]}, {"site": "V3", "mean": 3.93, "tensor": [[3.65, 0.03, 0], [-0.03, 3.65, 0], [0, 0, 4.48]]}, {"site": "Mo", "mean": 3.03, "tensor": [[3.34, -0.34, 0], [0.34, 3.34, 0], [0, 0, 2.42]]}, {"site": "O1", "mean": -2.54, "tensor": [[-2.6, 0.14, -0.76], [0.14, -2.73, -0.7], [-0.61, -0.62, -2.3]]}, {"site": "O2", "mean": -2.37, "tensor": [[-2.1, 0.02, -0.81], [0.01, -2.54, -0.56], [-0.89, -0.41, -2.48]]}], "infrared_active_frequencies_cm-1": [196, 211, 258, 263, 280, 304, 340, 340, 384, 385, 403, 467, 495, 504, 518, 573, 575, 651], "permittivity_that_each_adds": [0.59, 0.06, 0.22, 0.11, 0.47, 0.04, 0.07, 1.18, 0.62, 0.0, 0.11, 3.63, 0.02, 1.45, 0.39, 0.12, 0.01, 0.0], "other_optical_frequencies_cm-1": [], "highest_polar_longitudinal_frequency_cm-1": 663}, "ground_state": {"method": "r²SCAN+U", "program": "our DFT code", "energy_above_hull_meV_per_atom": 13, "magnetic_order": "antiferromagnetic"}, "notes_on_the_results": {"notes": ["Perturbation theory here doesn't take r²SCAN+U with spin, so the crystal was relaxed again in PBEsol+U, with a U of 4.38 eV on Mo and 2.4 eV on V. These results are for that crystal, and the structure that is given is the one from which it began. The new cell is 0.9% smaller, and its gap on the k-mesh is 0.84 eV.", "Of the 9.08 that the ions add to the mean permittivity, 3.63 comes from the vibration at 467 cm⁻¹ (kinetic energy 80% O and 16% V), 1.45 from that at 504 cm⁻¹ (88% O) and 1.18 from that at 340 cm⁻¹ (83% O and 14% V). The lowest vibration that adds 0.1 or more is at 196 cm⁻¹ (43% Mo, 38% V and 19% O), and adds 0.59. The polar vibrations' mean frequency, weighted by what each adds and taken over inverse squares, is 366 cm⁻¹.", "The lowest optical vibration's kinetic energy is 43% Mo, 38% V and 19% O, and the highest one's 100% O.", "With so narrow a gap the electronic permittivity can be far off."]}, "run_times": {"this_property": ["Our DFT code, PBEsol+U single point, 4 runs (20 atoms, spin-polarised): from 4 s (32 k-points, light settings) to 10 s (49 k-points) on 4 vCPUs (AMD EPYC), summing to 28 s.", "Our DFT code, PBEsol+U single point, 2 runs (20 atoms, spin-polarised): 37 s (256 k-points) and 56 s (242 k-points) on 16 vCPUs.", "Our DFT code, PBEsol+U search for the lowest filling of the orbitals, 2 runs (20 atoms, 16 k-points, spin-polarised, light settings): 3 to 35 s each on 4 vCPUs (AMD EPYC).", "Our DFT code, PBEsol+U relaxation (20 atoms, 100 k-points, spin-polarised, 7 steps): 2.2 min on 16 vCPUs (AMD EPYC).", "Our DFT code, PBEsol+U single point with band energies, 3 runs (20 atoms, 242 k-points, spin-polarised): from 58 s (bands at 26 k-points) to 1.9 min (bands at 119 k-points) on 16 vCPUs, summing to 4.1 min.", "Our DFT code, PBEsol+U DFPT Γ-point phonons, permittivity and Born charges with their ground state (20 atoms, 108 k-points, 144-point k-mesh for the field's response in a reduced basis, spin-polarised): 72 min on 16 vCPUs (AMD EPYC).", "Together these used 21 vCPU-hours."]}}